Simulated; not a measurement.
{"material": "LaAlO₃/LaGaO₃ on LaAlO₃(001)", "family": "junctions of perovskite oxides", "design": {"substrate": "LaAlO3", "face": "001", "first": "LaAlO3", "second": "LaGaO3"}, "junction": "LaAlO₃/LaGaO₃ on LaAlO₃(001)", "structure": "perovskite", "substrate": "LaAlO₃", "face": "(001)", "method": {"program": "dft", "version": "0.2.0 for most permittivities and relaxations of superlattices", "settings": "PAW at 520 eV. Each layer is relaxed in r²SCAN as a strained bulk crystal. Its band edges are those of a dielectric-dependent hybrid, which is PBE0 with its share of exact exchange set once to the inverse of the layer's electronic permittivity in r²SCAN. r²SCAN adds the shifts from a finer k-mesh and from spin–orbit coupling. The potentials at the atoms of an r²SCAN superlattice line up the two layers, whose middles are held while the interfaces relax, and the barriers are the mean of its two interfaces'."}, "check_against_measurements": {"summary": "The barrier for holes was compared with five measured junctions (Schafranek et al., 2011; Treske et al., 2015; Baniecki et al., 2017; Kim et al., 2019; Hoffmann et al., 2026), which are too few for a verdict. Two of the five are photoemission values that their authors think 0.3 and 0.4 eV too small, and two more junctions were left out since laboratories disagree. Its mean error was 0.58 eV in a value, more than the measured values' mean size of 0.34 eV, and 0.43 eV in a change between two junctions, which beats predicting no change (0.73 eV) only through one of the five. Two barriers calculated as 1.1 eV were measured as 0.16 and 0.30 eV, and one calculated as −0.54 eV as 0.15 eV. HSE06, which hadn't been chosen beforehand, did better on the same five, with 0.37 eV in a value and 0.16 eV in a change. The barrier for electrons did worse than predicting no change, with a mean error of 1.2 eV on six junctions, whose values were derived from valence offsets and gaps, or from tunnelling fits that their authors call underestimates (Kim et al., 2017 and 2019; Cho et al., 2021). Alloys and the gaps are unchecked.", "properties": {"barrier for holes": {"bar": "missed, with too few cases, an error in a change of 0.43 eV, against a bar of 0.35 and 0.73 for predicting no change, and an error in a value of 0.58 eV, against a bar of 0.17", "least_change_taken_as_resolved": "0.75 eV"}}, "failed": {"barrier for electrons": "an error in a change of 0.83 eV, against a bar of 0.13 and 0.27 for predicting no change"}}, "warnings": "An alloy is one small ordered cell, the interfaces are undoped, and the atoms don't vibrate. Whether a layer could be grown, or would relax its strain, separate or take another structure, is untested. Each bulk layer keeps a centre of inversion, so a ferroelectric is calculated unpolarised. The superlattice's free planes can polarise. In five junctions with a titanate, barring their moves in the plane changed the r²SCAN line-up by up to 0.05 eV. Relaxed in the DFT code's r²SCAN, eleven alloys' lattice constants lay from 0.1% below to 0.8% above the interpolated ones, so an alloy's strains can be out by that much. Two B cations in equal amounts are in rock-salt order, whose gap may be far from a random alloy's. The layers share an AO plane at one interface and a BO₂ plane at the other, and the barriers are the mean of the two. Those planes leave no charge even where the cations' valences differ, so any electron gas is left out.", "definitions": "The barrier for electrons is the second layer's conduction edge less the first's, and that for holes is the first's valence edge less the second's. Of the four methods, the last is the result, and the only one that the check against measurements speaks of. The substrate only sets the lattice in the plane. Strain is positive under tension, against a lattice that in an alloy is interpolated linearly between calculated ones.", "barriers_from_the_first_layer_into_the_second_eV": {"r²SCAN": {"electrons": -0.205, "holes": -0.049}, "HSE06": {"electrons": -0.16, "holes": -0.064}, "dielectric-dependent hybrid": {"electrons": -0.194, "holes": -0.138}, "that hybrid with spin–orbit coupling": {"electrons": -0.193, "holes": -0.139}}, "calculated_alignment": "straddling (type I)", "layers": [{"material": "LaAlO₃", "is_an_ordered_model_of_an_alloy": false, "strains_along_the_cell_vectors_in_the_plane_percent": [0.0, 0.0], "principal_strains_in_the_plane_percent": [-0.0, -0.0], "strain_along_the_growth_percent": -0.12, "mean_bonds_A": {"Al–O": 1.902}, "mean_B_O_B_angles_degrees": {"in the plane": 171.7, "across the plane": 168.6}, "electronic_permittivity_r2scan": 4.4, "share_of_exact_exchange": 0.227, "orbitals_of_the_edges_r2scan": {"valence": {"O 2p": 0.941, "La 5d": 0.051}, "conduction": {"O 2s": 0.064, "O 2p": 0.017, "La 5d": 0.891, "La 4f": 0.027}}, "gap_eV": {"r²SCAN": 4.238, "HSE06": 5.136, "dielectric-dependent hybrid": 5.679, "that hybrid with spin–orbit coupling": 5.68}, "structure_before_relaxing_A": {"symbols": ["O", "O", "O", "O", "O", "O", "O", "O", "O", "O", "O", "O", "Al", "Al", "Al", "Al", "La", "La", "La", "La"], "cell": [[5.363, 0.0, 0.0], [0.0, 5.363, 0.0], [0.0, 0.0, 7.584]], "positions": [[1.206675, 1.474825, -0.189611], [3.888175, 1.206675, 0.189611], [1.474825, 4.156325, -0.189611], [4.156325, 3.888175, 0.189611], [0.268135, 0.0, 1.896], [2.413365, 2.6815, 1.896], [1.206675, 1.474825, 3.981611], [3.888175, 1.206675, 3.602389], [1.474825, 4.156325, 3.981611], [4.156325, 3.888175, 3.602389], [-0.268135, 0.0, 5.688], [2.949635, 2.6815, 5.688], [0.0, 0.0, 0.0], [2.6815, 2.6815, 0.0], [0.0, 0.0, 3.792], [2.6815, 2.6815, 3.792], [2.6815, 0.0, 1.896], [0.0, 2.6815, 1.896], [2.6815, 0.0, 5.688], [0.0, 2.6815, 5.688]]}, "structure_after_relaxing_A": {"symbols": ["O", "O", "O", "O", "O", "O", "O", "O", "O", "O", "O", "O", "Al", "Al", "Al", "Al", "La", "La", "La", "La"], "cell": [[5.363, 0.0, 0.0], [0.0, 5.363, 0.0], [0.0, 0.0, 7.57505]], "positions": [[1.338779, 1.342792, 7.438268], [4.020279, 1.338708, 0.136782], [1.342721, 4.024292, 7.438268], [4.024221, 4.020208, 0.136782], [0.189403, 0.000193, 1.893763], [2.492097, 2.681693, 1.893763], [1.338779, 1.342792, 3.924307], [4.020279, 1.338708, 3.650743], [1.342721, 4.024292, 3.924307], [4.024221, 4.020208, 3.650743], [5.173597, -0.000193, 5.681288], [2.870903, 2.681307, 5.681288], [0.0, -0.0, 0.0], [2.6815, 2.6815, 0.0], [0.0, -0.0, 3.787525], [2.6815, 2.6815, 3.787525], [2.685952, -0.001027, 1.893763], [-0.004452, 2.680473, 1.893763], [2.677048, 0.001027, 5.681288], [0.004452, 2.682527, 5.681288]]}}, {"material": "LaGaO₃", "is_an_ordered_model_of_an_alloy": false, "strains_along_the_cell_vectors_in_the_plane_percent": [-2.65, -2.65], "principal_strains_in_the_plane_percent": [-2.65, -2.65], "strain_along_the_growth_percent": 2.48, "mean_bonds_A": {"Ga–O": 1.958}, "mean_B_O_B_angles_degrees": {"in the plane": 157.1, "across the plane": 169.9}, "electronic_permittivity_r2scan": 4.66, "share_of_exact_exchange": 0.215, "orbitals_of_the_edges_r2scan": {"valence": {"O 2p": 0.943, "Ga 3d": 0.006, "La 5p": 0.018, "La 5d": 0.019, "La 4f": 0.013}, "conduction": {"O 2s": 0.043, "O 2p": 0.048, "La 5d": 0.864, "La 4f": 0.045}}, "gap_eV": {"r²SCAN": 3.984, "HSE06": 4.912, "dielectric-dependent hybrid": 5.347, "that hybrid with spin–orbit coupling": 5.348}, "structure_before_relaxing_A": {"symbols": ["O", "O", "O", "O", "O", "O", "O", "O", "O", "O", "O", "O", "Ga", "Ga", "Ga", "Ga", "La", "La", "La", "La"], "cell": [[5.363, 0.0, 0.0], [0.0, 5.363, 0.0], [0.0, 0.0, 7.916559]], "positions": [[1.206675, 1.474825, -0.197937], [3.888175, 1.206675, 0.197937], [1.474825, 4.156325, -0.197937], [4.156325, 3.888175, 0.197937], [0.268119, 0.0, 1.97914], [2.413381, 2.6815, 1.97914], [1.474825, 1.206675, 4.156216], [4.156325, 1.474825, 3.760343], [1.206675, 3.888175, 4.156216], [3.888175, 4.156325, 3.760343], [-0.268119, 0.0, 5.937419], [2.949619, 2.6815, 5.937419], [0.0, 0.0, 0.0], [2.6815, 2.6815, 0.0], [0.0, 0.0, 3.958279], [2.6815, 2.6815, 3.958279], [2.6815, 0.0, 1.97914], [0.0, 2.6815, 1.97914], [2.6815, 0.0, 5.937419], [0.0, 2.6815, 5.937419]]}, "structure_after_relaxing_A": {"symbols": ["O", "O", "O", "O", "O", "O", "O", "O", "O", "O", "O", "O", "Ga", "Ga", "Ga", "Ga", "La", "La", "La", "La"], "cell": [[5.363, 0.0, 0.0], [0.0, 5.363, 0.0], [0.0, -0.080652, 7.98294]], "positions": [[1.084162, 1.517995, 7.859433], [3.765662, 1.082853, 0.123507], [1.597338, 4.199495, 7.859433], [4.278838, 3.764353, 0.123507], [0.17605, -0.020163, 1.995735], [2.50545, 2.661337, 1.995735], [1.597338, 1.042527, 4.114977], [4.278838, 1.558321, 3.867963], [1.084162, 3.724027, 4.114977], [3.765662, 4.239821, 3.867963], [5.18695, -0.060489, 5.987205], [2.85755, 2.621011, 5.987205], [0.0, 0.0, 0.0], [2.6815, 2.6815, -0.0], [0.0, -0.040326, 3.99147], [2.6815, 2.641174, 3.99147], [2.675591, -0.020163, 1.995735], [0.005909, 2.661337, 1.995735], [2.687409, -0.060489, 5.987205], [-0.005909, 2.621011, 5.987205]]}}], "superlattice": {"thicknesses_A": {"LaAlO₃": 20.8, "LaGaO₃": 25.9}, "atoms_held": [1, 3, 6, 8, 11, 14, 17, 20, 23, 26, 29, 31, 34, 36, 39, 42, 45, 48, 51, 53, 56, 59, 63, 66, 70, 73, 76, 79, 82, 85, 89, 92, 95, 98, 102, 105, 108, 111, 115, 118], "structure_before_relaxing_A": {"symbols": ["O", "O", "O", "O", "O", "O", "O", "O", "O", "O", "O", "O", "O", "O", "O", "O", "O", "O", "O", "O", "O", "O", "O", "O", "O", "O", "O", "O", "O", "O", "O", "O", "O", "Al", "Al", "Al", "Al", "Al", "Al", "Al", "Al", "Al", "Al", "Al", "La", "La", "La", "La", "La", "La", "La", "La", "La", "La", "La", "O", "O", "O", "O", "O", "O", "O", "O", "O", "O", "O", "O", "O", "O", "O", "O", "O", "O", "O", "O", "O", "O", "O", "O", "O", "O", "O", "O", "O", "O", "O", "O", "O", "O", "O", "O", "O", "O", "O", "Ga", "Ga", "Ga", "Ga", "Ga", "Ga", "Ga", "Ga", "Ga", "Ga", "Ga", "Ga", "Ga", "La", "La", "La", "La", "La", "La", "La", "La", "La", "La", "La", "La", "La"], "cell": [[5.363, 0.0, 0.0], [0.0, 5.363, 0.0], [0.0, -0.262119, 46.775942]], "positions": [[1.338779, 1.080673, 46.63916], [1.338779, 1.342792, 7.438268], [1.338779, 1.342792, 15.013318], [4.020279, 1.338708, 7.711832], [4.020279, 1.338708, 15.286882], [1.342721, 3.762173, 46.63916], [1.342721, 4.024292, 7.438268], [1.342721, 4.024292, 15.013318], [4.024221, 4.020208, 7.711832], [4.024221, 4.020208, 15.286882], [0.189403, 0.000193, 1.893763], [0.189403, 0.000193, 9.468813], [0.189403, 0.000193, 17.043863], [2.492097, 2.681693, 1.893763], [2.492097, 2.681693, 9.468813], [2.492097, 2.681693, 17.043863], [1.338779, 1.342792, 3.924307], [1.338779, 1.342792, 11.499357], [1.338779, 1.342792, 19.074407], [4.020279, 1.338708, 3.650743], [4.020279, 1.338708, 11.225793], [4.020279, 1.338708, 18.800843], [1.342721, 4.024292, 3.924307], [1.342721, 4.024292, 11.499357], [1.342721, 4.024292, 19.074407], [4.024221, 4.020208, 3.650743], [4.024221, 4.020208, 11.225793], [4.024221, 4.020208, 18.800843], [5.173597, -0.000193, 5.681288], [5.173597, -0.000193, 13.256338], [2.870903, 2.681307, 5.681288], [2.870903, 2.681307, 13.256338], [2.870903, 2.681307, 20.831388], [0.0, 0.0, -0.0], [0.0, 0.0, 7.57505], [0.0, 0.0, 15.1501], [2.6815, 2.6815, 7.57505], [2.6815, 2.6815, 15.1501], [0.0, 0.0, 3.787525], [0.0, 0.0, 11.362575], [0.0, 0.0, 18.937625], [2.6815, 2.6815, 3.787525], [2.6815, 2.6815, 11.362575], [2.6815, 2.6815, 18.937625], [2.685952, -0.001027, 1.893763], [2.685952, -0.001027, 9.468813], [2.685952, -0.001027, 17.043863], [5.358548, 2.680473, 1.893763], [5.358548, 2.680473, 9.468813], [5.358548, 2.680473, 17.043863], [2.677048, 0.001027, 5.681288], [2.677048, 0.001027, 13.256338], [0.004452, 2.682527, 5.681288], [0.004452, 2.682527, 13.256338], [0.004452, 2.682527, 20.831388], [1.084162, 1.578484, 22.703615], [1.084162, 1.497832, 30.686556], [1.084162, 1.41718, 38.669496], [3.765662, 1.06269, 22.95063], [3.765662, 0.982038, 30.933569], [3.765662, 0.901386, 38.91651], [3.765662, 1.082853, 0.123507], [1.597338, 4.259984, 22.703615], [1.597338, 4.179332, 30.686556], [1.597338, 4.09868, 38.669496], [4.278838, 3.74419, 22.95063], [4.278838, 3.663538, 30.933569], [4.278838, 3.582886, 38.91651], [4.278838, 3.764353, 0.123507], [0.17605, -0.040326, 24.822857], [0.17605, -0.120978, 32.805798], [0.17605, -0.20163, 40.788738], [2.50545, 2.641174, 24.822857], [2.50545, 2.560522, 32.805798], [2.50545, 2.47987, 40.788738], [1.597338, 1.022364, 26.9421], [1.597338, 0.941712, 34.92504], [1.597338, 0.86106, 42.90798], [4.278838, 1.538158, 26.695085], [4.278838, 1.457506, 34.678026], [4.278838, 1.376854, 42.660966], [1.084162, 3.703864, 26.9421], [1.084162, 3.623212, 34.92504], [1.084162, 3.54256, 42.90798], [3.765662, 4.219658, 26.695085], [3.765662, 4.139006, 34.678026], [3.765662, 4.058354, 42.660966], [5.18695, 0.0, 20.831388], [5.18695, -0.080652, 28.814328], [5.18695, -0.161304, 36.797268], [5.18695, -0.241956, 44.780208], [2.85755, 2.600848, 28.814328], [2.85755, 2.520196, 36.797268], [2.85755, 2.439544, 44.780208], [0.0, -0.020163, 22.827122], [0.0, -0.100815, 30.810062], [0.0, -0.181467, 38.793002], [2.6815, 2.661337, 22.827122], [2.6815, 2.580685, 30.810062], [2.6815, 2.500033, 38.793002], [2.6815, 2.6815, 0.0], [0.0, -0.060489, 26.818592], [0.0, -0.141141, 34.801532], [0.0, -0.221793, 42.784472], [2.6815, 2.621011, 26.818592], [2.6815, 2.540359, 34.801532], [2.6815, 2.459707, 42.784472], [2.675591, -0.040326, 24.822857], [2.675591, -0.120978, 32.805798], [2.675591, -0.20163, 40.788738], [0.005909, 2.641174, 24.822857], [0.005909, 2.560522, 32.805798], [0.005909, 2.47987, 40.788738], [2.687409, 0.0, 20.831388], [2.687409, -0.080652, 28.814328], [2.687409, -0.161304, 36.797268], [2.687409, -0.241956, 44.780208], [5.357091, 2.600848, 28.814328], [5.357091, 2.520196, 36.797268], [5.357091, 2.439544, 44.780208]]}, "structure_after_relaxing_A": {"symbols": ["O", "O", "O", "O", "O", "O", "O", "O", "O", "O", "O", "O", "O", "O", "O", "O", "O", "O", "O", "O", "O", "O", "O", "O", "O", "O", "O", "O", "O", "O", "O", "O", "O", "Al", "Al", "Al", "Al", "Al", "Al", "Al", "Al", "Al", "Al", "Al", "La", "La", "La", "La", "La", "La", "La", "La", "La", "La", "La", "O", "O", "O", "O", "O", "O", "O", "O", "O", "O", "O", "O", "O", "O", "O", "O", "O", "O", "O", "O", "O", "O", "O", "O", "O", "O", "O", "O", "O", "O", "O", "O", "O", "O", "O", "O", "O", "O", "O", "Ga", "Ga", "Ga", "Ga", "Ga", "Ga", "Ga", "Ga", "Ga", "Ga", "Ga", "Ga", "Ga", "La", "La", "La", "La", "La", "La", "La", "La", "La", "La", "La", "La", "La"], "cell": [[5.363, 0.0, 0.0], [0.0, 5.363, 0.0], [0.0, -0.262119, 46.775942]], "positions": [[1.127311, 1.257506, 46.602078], [1.338779, 1.342792, 7.438268], [1.300812, 1.378814, 15.018158], [4.020279, 1.338708, 7.711832], [3.982858, 1.299601, 15.281077], [1.499822, 3.990075, 46.597627], [1.342721, 4.024292, 7.438268], [1.380376, 4.060342, 15.018181], [4.024221, 4.020208, 7.711832], [4.061255, 3.981144, 15.281169], [0.171343, 0.015091, 1.875058], [0.189403, 0.000193, 9.468813], [0.178063, -0.007748, 17.044129], [2.502645, 2.696856, 1.910978], [2.492097, 2.681693, 9.468813], [2.502722, 2.673653, 17.044116], [1.411925, 1.27016, 3.914022], [1.338779, 1.342792, 11.499357], [1.427612, 1.243967, 19.0646], [4.092936, 1.414058, 3.65978], [4.020279, 1.338708, 11.225793], [4.111431, 1.421793, 18.814802], [1.267599, 3.954371, 3.914874], [1.342721, 4.024292, 11.499357], [1.252871, 3.92546, 19.06455], [3.952343, 4.096579, 3.660071], [4.024221, 4.020208, 11.225793], [3.932107, 4.10324, 18.814729], [5.178074, 0.005746, 5.680922], [5.173597, -0.000193, 13.256338], [2.864766, 2.686722, 5.682], [2.870903, 2.681307, 13.256338], [2.858533, 2.657772, 20.832293], [0.001541, 0.016177, -0.047605], [0.0, -0.0, 7.57505], [-0.002286, -0.00092, 15.149485], [2.6815, 2.6815, 7.57505], [2.683422, 2.680584, 15.149486], [-0.003075, 0.000821, 3.783463], [0.0, 0.0, 11.362575], [0.001447, -0.006378, 18.934601], [2.684388, 2.682084, 3.796924], [2.6815, 2.6815, 11.362575], [2.679062, 2.675063, 18.934589], [2.679687, -0.006536, 1.886734], [2.685952, -0.001027, 9.468813], [2.683768, 0.004421, 17.042867], [5.360687, 2.675243, 1.886374], [5.358548, 2.680473, 9.468813], [5.359941, 2.685901, 17.042885], [2.677558, -0.012181, 5.682134], [2.677048, 0.001027, 13.256338], [0.00454, 2.669321, 5.682128], [0.004452, 2.682527, 13.256338], [-0.001899, 2.683859, 20.846198], [1.086488, 1.563806, 22.705958], [1.084162, 1.497832, 30.686556], [1.083322, 1.420541, 38.670071], [3.768802, 1.055101, 22.958613], [3.765662, 0.982038, 30.933569], [3.76375, 0.902988, 38.913446], [3.858538, 1.142762, 0.069824], [1.593909, 4.245317, 22.706054], [1.597338, 4.179332, 30.686556], [1.597673, 4.101396, 38.670167], [4.27454, 3.736601, 22.958539], [4.278838, 3.663538, 30.933569], [4.279843, 3.584301, 38.913871], [4.236865, 3.875066, 0.066214], [0.177101, -0.049921, 24.825295], [0.17605, -0.120978, 32.805798], [0.173598, -0.194624, 40.787793], [2.503838, 2.631852, 24.825346], [2.50545, 2.560522, 32.805798], [2.508424, 2.4853, 40.786289], [1.597331, 1.016226, 26.943678], [1.597338, 0.941712, 34.92504], [1.595597, 0.86909, 42.904098], [4.27879, 1.531681, 26.69742], [4.278838, 1.457506, 34.678026], [4.279188, 1.383831, 42.661446], [1.084063, 3.697631, 26.943752], [1.084162, 3.623212, 34.92504], [1.082072, 3.551102, 42.90157], [3.765799, 4.213095, 26.697655], [3.765662, 4.139006, 34.678026], [3.766346, 4.067079, 42.660077], [5.184641, -0.023478, 20.832293], [5.187258, -0.084075, 28.815381], [5.18695, -0.161304, 36.797268], [5.190924, -0.231986, 44.799483], [2.857374, 2.597239, 28.815371], [2.85755, 2.520196, 36.797268], [2.854986, 2.455707, 44.760071], [-0.002262, -0.030313, 22.826723], [0.0, -0.100815, 30.810062], [-0.000652, -0.178965, 38.793466], [2.682571, 2.651369, 22.826709], [2.6815, 2.580685, 30.810062], [2.68174, 2.502355, 38.790896], [2.678588, 2.697816, -0.048636], [0.000347, -0.066717, 26.819995], [0.0, -0.141141, 34.801532], [-0.002034, -0.214051, 42.792457], [2.681189, 2.614907, 26.819985], [2.6815, 2.540359, 34.801532], [2.681244, 2.467301, 42.776413], [2.674563, -0.048974, 24.827], [2.675591, -0.120978, 32.805798], [2.673358, -0.197219, 40.786354], [0.006371, 2.632493, 24.826691], [0.005909, 2.560522, 32.805798], [0.005853, 2.484114, 40.786371], [2.682117, 0.002491, 20.846344], [2.688321, -0.083258, 28.815551], [2.687409, -0.161304, 36.797268], [2.68626, -0.237285, 44.772128], [5.356246, 2.598212, 28.815507], [5.357091, 2.520196, 36.797268], [5.360119, 2.44597, 44.772505]]}}, "run_times": ["r²SCAN relaxation of a strained layer in the DFT code, 4 runs (20 atoms): 16 to 51 s each on 16 vCPUs (AMD EPYC).", "r²SCAN bands and permittivity of a strained layer in the DFT code, 2 runs (20 atoms): 68 to 91 s each on 16 vCPUs (AMD EPYC).", "r²SCAN, HSE06, dielectric-dependent hybrid and spin–orbit levels of a strained layer in the DFT code, 2 runs (20 atoms): 93 to 105 s each on 16 vCPUs (AMD EPYC).", "r²SCAN relaxation of the superlattice (120 atoms): 143 s on 16 vCPUs (AMD EPYC)."]}